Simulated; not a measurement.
{"formula": "Cu6Hg3As4S12", "space_group": "R3", "property": "orbital make-up of the electronic states", "method": {"name": "r²SCAN, with Löwdin's projections of the states", "program": "our DFT code", "known_error": "In our tests on 61 crystals, our DFT code and VASP agreed within 0.05 eV on a centre and 1 point on a share nine times in ten, but another choice of orbitals often changes a share by 10 to 60% of itself, and typically moves a centre by 0.1 eV, or by 0.3 for an early metal's d and 0.7 for a metal's p."}, "notes": ["Our DFT code projects the states on free atoms' orbitals, made orthogonal by Löwdin's method, and our own script averages over energy, so counts and shares are approximate.", "A shell's centre is the mean energy of the middle 80% of its filled states, over all its element's atoms, and its marks are the means around their 10% and 90% points. Its count includes its share of the bonds, so a formally empty shell has one too.", "Energies are from the valence-band top, and states are counted down to −12 eV, or −17 for Hg 5d, As 4s, As 4p and S 3p. A shell may have gaps between its marks, so its centre is a mean and needn't be a level. Weight in a distant band can pull a mark far out, and the centre too.", "The shares of the highest filled and the lowest empty state are means over any states that are degenerate with them. Those within 0.3 eV can differ, since a flatter band nearby can outweigh that state.", "These states are calculated without spin–orbit coupling, which would split Hg 5d.", "The remaining notes are on the crystal's structure and ground state.", "r²SCAN puts Cu's and Ag's filled d levels too high, so such a compound's gap is typically 0.6 to 1.1 eV too narrow, and can close."], "caution": "Some of these results are doubtful; see the notes after them.", "values": {"filled_shells": {"Cu 3d": {"electrons_per_atom": 9.7, "centre_eV": -2.15, "lower_mark_eV": -4.1, "upper_mark_eV": -1.0}, "Hg 5d": {"electrons_per_atom": 9.9, "centre_eV": -7.57, "lower_mark_eV": -7.9, "upper_mark_eV": -5.8}, "As 4s": {"electrons_per_atom": 1.8, "centre_eV": -11.33, "lower_mark_eV": -15.8, "upper_mark_eV": -3.4}, "As 4p": {"electrons_per_atom": 2.8, "centre_eV": null, "lower_mark_eV": null, "upper_mark_eV": -1.7}, "S 3p": {"electrons_per_atom": 4.7, "centre_eV": -4.24, "lower_mark_eV": -7.2, "upper_mark_eV": -1.2}}, "shares_within_0.3_eV_of_the_valence_band_top_percent": {"S 3p": 47, "Cu 3d": 43, "As 4p": 3, "As 4s": 2, "Hg 5d": 1, "the rest": 4}, "shares_within_0.3_eV_of_the_conduction_band_bottom_percent": {"S 3p": 29, "As 4p": 12, "Cu 3d": 7, "As 4s": 3, "the rest": 49}, "shares_of_the_highest_filled_state_percent": {"S 3p": 50, "Cu 3d": 40, "As 4p": 3, "As 4s": 2, "Hg 5d": 1, "the rest": 3}, "shares_of_the_lowest_empty_state_percent": {"S 3p": 20, "As 4p": 14, "Cu 3d": 4, "As 4s": 2, "the rest": 59}}, "structure": {"cell": {"a": 13.78, "c": 9.332}, "sites": [["Cu", "9b", 0.0347, 0.5964, 0], ["Cu", "9b", 0.0515, 0.1551, 0.6728], ["Hg", "9b", 0.109, 0.3638, 0.9971], ["As", "3a", 0, 0, 0.3093], ["As", "9b", 0.1698, 0.1164, 0.9906], ["S", "9b", 0.0386, 0.6099, 0.754], ["S", "9b", 0.0588, 0.1665, 0.4266], ["S", "9b", 0.11, 0.3448, 0.7197], ["S", "9b", 0.1933, 0.1295, 0.7486]], "relaxed_in": "r²SCAN", "starting_structure": "a measured one from the Crystallography Open Database"}, "ground_state": {"method": "r²SCAN", "program": "our DFT code", "energy_above_hull_meV_per_atom": 29, "magnetic_order": "none"}, "notes_on_the_results": {"notes": ["Part of As 4p lies far down, among the s bands, which pull its lower mark down to −12.7 eV, and can pull its centre too, which comes out at −5.32 eV, so neither is given as a value.", "The rest of the states lies in shells that aren't named, such as most elements' outer s, or in no orbital, as between the atoms. At the conduction-band bottom it is so large that the named shells are a poor description. Most metals' empty p shells aren't projected on, so their neighbours' counts and shares take in part of that weight."]}, "run_times": {"this_property": ["Our DFT code, r²SCAN single point with density of states (25 atoms, 4×4×4 k-mesh, 8×8×8 k-mesh for the density of states): 2.1 min on 16 vCPUs (AMD EPYC)."]}}